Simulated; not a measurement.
{"film": "amorphous Ga–Sn–Zn oxide (Ga:Sn:Zn = 1:2:4)", "defect": "one H in an oxygen vacancy", "series": "Single H atoms in oxygen vacancies in amorphous Ga–Sn–Zn oxide (Ga:Sn:Zn = 1:2:4), from site to site", "method": "Plane-wave PAW DFT in our DFT code, at the one k-point (¼, ¼, ¼) and at the film's own fixed lattice. r²SCAN found the structures, with the middle of a smooth cutoff at 330 eV in the searches and then at 540 eV. HSE06, DD-PBE0 and HISS are single points at those structures, at 510 eV. DD-PBE0 has 1/ε∞ = 0.275 of exact exchange, by the film's calculated ε∞, and HISS is a double range-separated hybrid. An even number of electrons was relaxed without spin, and then tested for a lower magnetic state in r²SCAN, but in the hybrids only at saddles with a narrow gap. \"HSE06, relaxed\" is no single point, but has each structure converged again in HSE06. At each charge DFT relaxed starting structures about the site, and for a full shell that stayed there a learned potential proposed more. The lowest form at the site was taken, which needn't be the lowest in the cell. Where hops were searched, it then settled, step by step, into any lower minimum that it reaches with its electrons kept, either over less than 0.2 eV or, if that minimum is no hop away, by a way no higher than its lowest hop. Values are for the settled form unless they say otherwise. Only forms with the H on metal were searched, and a hydroxyl beside trapped electrons may lie lower, as one did by 1.1 eV in r²SCAN in a cell of amorphous SnO₂. Further electrons count as the defect's if a metal within 4.2 Å of the H has a good share of them, so their trap may be a new bond beside it. Some starts at −1 moved metals, an O or the H by 1 to 3 Å to make room for one, and how fast such a form arises is unknown. The learned potential followed up only the first round of those starts, and only where that gave a new or lower form. A formation energy has the Fermi level at the conduction edge, counts O from ½O₂ and H from ½H₂ at rest, and has Kumagai and Oba's correction for a charge's images. A level (q/q′) is the Fermi level at which those charges tie. Levels are counted from the same method's conduction edge in the perfect cell, with its atoms at rest, so a negative one is in the gap and a positive one in the band. That edge is at Γ, from a 2×2×2 mesh. Electrons that spread over more than a quarter of the atoms are the band's, and give no value. Atoms' shares and charges, lengths and harmonic wavenumbers are r²SCAN's. A free energy adds the ideal gas and three modes for each atom that comes or goes, and no other change in the film's vibrations or edges. To see whether the glass itself had relaxed, each full shell's form was undone, with any missing O put back in the best of up to 25 holes. A form one hop away wasn't, and may include such a gain. It's the end of one of the lowest few hops, and others may end lower. A metal counts as bonded to O and to H within 2.35 and 2.2 Å for Ga, 2.6 and 2.35 Å for Sn and 2.5 and 2.25 Å for Zn. A bond to O is broken or made if it passes that by 0.15 Å on both sides. Coordinates are in Å from the O, the vacant site, the H or the middle of two H.", "film's_making": "The film is modelled by 6 cubic and periodic cells of 165 atoms, with no surface and no hydrogen of their own. They're fully oxidised (Ga at +3, Sn at +4, Zn at +2), so no cation dopes them, and they have no carriers. A learned potential cooled each from a melt, at 30 K/ps from 1,900 to 700 K, at no pressure. Its cations began mixed at random, and cells so small can't show whether they would separate. r²SCAN relaxed the cells to zero pressure, though a cube keeps a shear stress, mostly of 1 to 2 GPa, and aged them: it put a vacancy (neutral, and +2) or a proton at each O, or a hydride beside each metal atom, relaxed, undid that and relaxed again, and kept forms that were over 0.04 eV lower with no O–O or metal–metal bond. A wider search can still find lower ones. A sputtered or ALD film isn't made so, and its structure may differ.", "known_errors": "A random sample of defects was repeated, across some tens of amorphous oxides of In or Sn with various other cations. At the same structures, 34 r²SCAN levels differed in VASP by 0.03 eV, and 70 formation energies by 0.05 (root mean squares; 2 and 4% of the gap). From each method's conduction edge, 136 levels lay on average 0.53 eV higher in r²SCAN than in the RPA with G₀W₀'s edge, and 0.38 higher in HSE06 (20 and 14% of G₀W₀'s gap). DD-PBE0's and HISS's differed from the RPA's by 2 and 4% of it (root mean squares), though their gaps are 19 and 23% wider. None of those was a one-electron level, or that of a hydroxyl's own search. The following tests are of the same methods in amorphous In–Ga–Zn oxides, and not in this film. At 34 sites r²SCAN's search was repeated with twice the effort and another seed. Of their 60 forms, 49 kept their energy within 0.05 eV. Seven came out lower, by up to 0.4 eV (about 30% of r²SCAN's gap), and four higher, by up to 0.75. Forms in five compositions were relaxed again in cells eight times as large, in r²SCAN at the lower cutoff and with no new search. Some bare vacancies then gave their electrons to the band, and fell by 0.4 to 1.5 eV (30% of r²SCAN's gap or more), so the small cell can hold forms that a film wouldn't. They were all three neutral ones whose filled level lay within 0.3 eV of the conduction edge, three of 13 from there to 0.7, and seven of nine at +1 within 0.6, but none of 13 deeper forms. With electrons kept at the defect, 39 levels moved by 0.05 eV (root mean square; 4% of that gap), and 81 formation energies by 0.06, but 20 others, in which more than five atoms move over 0.5 Å, by 0.18 (15%). Those tests were made before starts that rearrange the film were added at −1. With about twice the starts, that form's energy then stayed within 0.05 eV at 11 of 16 sites, fell at two, by up to 0.7 eV (about half of r²SCAN's gap), and rose at three, by up to 0.5. In cells eight times as large, 20 forms with two electrons trapped beside one H were relaxed again too. Five of the nine whose filled level lay over r²SCAN's conduction edge or within 0.3 eV of it gave them to the band, but none of 11 deeper ones. With their electrons kept, their levels moved by 0.05 eV (root mean square; 3% of r²SCAN's gap).", "lab_check": "Nothing that this method gives for defects in this film has been checked against measurements. Against six measured amorphous oxides with Sn or Mg, HSE06's gaps were on average 31% too narrow, and HISS's and DD-PBE0's 12 and 15% off (root mean squares). What follows is of the same method in oxides of In, Ga and Zn alone. We found no measured thermodynamic level or formation energy of this defect in an amorphous film, so those and their trends with composition are unchecked. In crystalline ZnO, r²SCAN makes H on an O site a shallow donor, as is observed. Five of hydrogen's harmonic wavenumbers in crystalline ZnO and In₂O₃ were 5.3% from measured ones in r²SCAN (root mean square, with the stretches' anharmonicity taken out), which just misses our bar of 5%. This defect's two were 8% low and 5% high. HSE06's gap of amorphous InGaZnO₄ is 21% under measured ones, and DD-PBE0's and HISS's are 8 to 9% over.", "cell": {"atoms": "Ga10 Sn20 Zn40 O95", "side_Å": 12.61, "film's_density_g/cm³": 5.86}, "site": "cell 2, site 145 (SnZn3), an O that was chosen at random, apart from its cell's others", "that_O_in_the_perfect_film": {"its_metals_(and_how_many_O_each_has)": "Zn at 1.98 Å (4 O), Zn at 1.98 Å (5 O), Zn at 2.09 Å (5 O), Sn at 2.10 Å (6 O)", "Bader_charge_e": -1.29, "electron's_potential_energy_over_the_mean_at_O_eV": 0.26, "atoms_within_3.5_Å_xyz": "O 0.00 0.00 0.00; Zn 1.15 -1.50 0.60; Zn -0.90 -1.35 -1.15; Zn -1.72 1.14 -0.31; Sn 1.57 1.34 0.38; O 2.79 -0.29 0.05; O 1.32 0.86 2.37; O 1.33 -2.25 -1.22; O -1.78 1.05 2.02; O -2.65 -0.38 -1.14; O -1.91 -2.34 0.42; O 1.88 1.93 -1.53; O -1.07 2.49 -1.53; Zn -2.21 -1.12 1.96; O 0.64 3.11 0.36; O -0.52 -1.25 2.96"}, "cell's_gap_eV": {"r²SCAN": 1.33, "HSE06": 2.46, "DD-PBE0": 3.4, "HISS": 3.36, "HSE06, relaxed": 2.55}, "calculated_static_permittivity_in_the_correction": 13.1, "charges": [{"charge": "+1", "starting_structures": "27", "hydrogen_is": "H on metal", "hydrogen": [{"nearest_O_Å": 2.668, "its_metals": "Zn at 1.73 Å (4 O), Zn at 1.74 Å (3 O)", "Bader_charge_e": -0.45}], "from_the_chosen_site_Å": 0.35, "film's_change": {"furthest_move": "Sn by 0.24 Å"}, "atoms_within_3.5_Å_xyz": "H 0.00 0.00 0.00; Zn -0.85 -1.07 -1.07; Zn 1.22 -1.09 0.59; Zn -1.81 1.52 -0.35; Sn 1.81 1.83 0.44; O 1.42 -1.90 -1.22; O -2.57 -0.05 -1.16; O 2.82 0.10 0.02; O 1.29 1.12 2.25; O -1.92 -2.04 0.40; O -1.70 1.38 1.86; O -0.48 -0.94 2.86; Zn -2.20 -0.89 1.97; O -0.97 2.76 -1.51; O 1.92 2.23 -1.51", "H's_wavenumbers_cm⁻¹": [1230, 1107, 638], "formation_energy_eV": {"r²SCAN": 3.09, "HSE06": 3.08, "DD-PBE0": 3.49, "HISS": 3.6, "HSE06, relaxed": 3.14}, "of_which_the_images'_correction_in_r²SCAN_eV": 0.11, "to_add_for_a_free_energy_eV": {"for its O, against 0.2 bar of O₂": {"100 °C": -0.39}, "for its H, against 0.05 bar of H₂": {"100 °C": 0.3, "250 °C": 0.42}, "note": "Those two gases can't be in equilibrium together. In H₂, water sets a far lower potential for O, which wasn't calculated."}}, {"charge": "0", "starting_structures": "8, of which 4 gave electrons to the conduction band and 1 trapped their charge elsewhere in the film", "hydrogen_is": "H on metal", "hydrogen": [{"nearest_O_Å": 2.67, "its_metals": "Zn at 1.71 Å (3 O), Zn at 1.72 Å (3 O)", "Bader_charge_e": -0.44}], "trapped_electrons": {"of_the_highest_filled_level": "Sn with 4 O has 32% (and gains 0.62 e)"}, "from_the_chosen_site_Å": 0.37, "film's_change": {"furthest_move": "O by 1.34 Å", "move_over_0.5_Å": "1 O", "bonds_broken": "1 Sn–O", "bonds_made": "1 Zn–O"}, "trapped_electrons'_Kohn–Sham_level_eV": {"r²SCAN": -0.68, "HSE06": -1.38, "DD-PBE0": -2.26, "HISS": -2.04, "HSE06, relaxed": -1.34}, "formation_energy_eV": {"r²SCAN": 4.05, "HSE06": 3.8, "DD-PBE0": 3.8, "HISS": 3.94, "HSE06, relaxed": 3.8}}, {"charge": "−1", "starting_structures": "81, of which 49 gave electrons to the conduction band and 3 trapped their charge elsewhere in the film", "hydrogen_is": "H on metal", "hydrogen": [{"nearest_O_Å": 2.641, "its_metals": "Zn at 1.70 Å (3 O), Zn at 1.72 Å (3 O)", "Bader_charge_e": -0.45}], "trapped_electrons": {"of_the_highest_filled_level": "Sn with 4 O has 32% (and gains 1.04 e)"}, "from_the_chosen_site_Å": 0.35, "film's_change": {"furthest_move": "O by 1.48 Å", "move_over_0.5_Å": "1 O", "bonds_broken": "1 Ga–O and 1 Sn–O", "bonds_made": "1 Zn–O"}, "atoms_within_3.5_Å_xyz": "H 0.00 0.00 0.00; Zn -0.91 -1.05 -0.98; Zn 1.21 -1.03 0.66; Zn -1.89 1.53 -0.36; O 1.44 -1.90 -1.13; Sn 1.87 1.86 0.44; O -1.81 1.26 1.67; O 1.40 1.08 2.21; O 2.84 0.12 0.03; O -1.96 -2.02 0.48; O -2.64 -0.06 -1.13; O -0.45 -0.89 2.89; Zn -2.22 -0.81 2.04; O 1.85 2.26 -1.50; O -1.05 2.79 -1.50; O -0.90 -1.92 -2.70", "H's_wavenumbers_cm⁻¹": [1319, 1148, 634], "trapped_electrons'_Kohn–Sham_level_eV": {"r²SCAN": -0.43, "HSE06": -1.09, "DD-PBE0": -1.94, "HISS": -1.64, "HSE06, relaxed": -1.15}, "formation_energy_eV": {"r²SCAN": 3.88, "HSE06": 3.32, "DD-PBE0": 2.91, "HISS": 3.09, "HSE06, relaxed": 3.27}, "of_which_the_images'_correction_in_r²SCAN_eV": 0.02, "to_add_for_a_free_energy_eV": {"for its O, against 0.2 bar of O₂": {"100 °C": -0.39}, "for its H, against 0.05 bar of H₂": {"100 °C": 0.31}, "note": "Those two gases can't be in equilibrium together. In H₂, water sets a far lower potential for O, which wasn't calculated."}}], "level_(+1/−1)_from_the_conduction_edge_eV": {"r²SCAN": 0.39, "HSE06": 0.12, "DD-PBE0": -0.29, "HISS": -0.26, "HSE06, relaxed": 0.07}, "stable_charge_at_the_conduction_edge,_before_any_hop": {"r²SCAN": "+1", "HSE06": "+1", "DD-PBE0": "−1", "HISS": "−1", "HSE06, relaxed": "+1"}, "those_methods_agree_on_it": false, "formation_energy_of_this_site's_vacancy_with_no_H,_before_any_settling_elsewhere,_by_charge_eV": {"+2": {"r²SCAN": 3.7, "HSE06": 3.88, "DD-PBE0": 4.72, "HISS": 4.87, "HSE06, relaxed": 3.97}, "0": {"r²SCAN": 3.99, "HSE06": 3.87, "DD-PBE0": 3.96, "HISS": 4.39, "HSE06, relaxed": 3.88}}, "energy_of_filling_it_from_H₂,_for_each_H,_with_electrons_at_the_conduction_edge_eV": {"from charge 0 to +1": {"r²SCAN": -0.9, "HSE06": -0.79, "DD-PBE0": -0.47, "HISS": -0.78, "HSE06, relaxed": -0.74}, "from charge +2 to +1": {"r²SCAN": -0.61, "HSE06": -0.8, "DD-PBE0": -1.23, "HISS": -1.27, "HSE06, relaxed": -0.83}}, "repeats": [{"method": "Exact exchange with RPA correlation in our DFT code, on r²SCAN's orbitals, with a screening cutoff of 200 eV and at the same k-point and structures. The program warns of so coarse a mesh, but in one InGaZnO₄ cell a 2×2×2 one moved a level and two barriers by under 0.01 eV (about 1% of a barrier). The gap and the edge are G₀W₀'s, on r²SCAN, with a 2×2×2 mesh and a screening cutoff of 100 eV, and the images' correction is r²SCAN's.", "cell's_gap_eV": 2.94, "level_(+1/−1)_from_the_conduction_edge_eV": -0.31}], "note_on_the_runs": "A run of rough relaxations has up to four, with the time of all and the steps of the longest.", "run_times": ["rough r²SCAN relaxations of a search, in our DFT code, 41 runs (165 atoms): 55 to 1,779 s each on 4 vCPUs (AMD EPYC, Intel Xeon).", "relaxations with a learned potential, and not DFT, 2 runs (165 atoms): 3 to 8 s each on one shared H100.", "r²SCAN relaxation and single point, in our DFT code, 4 runs (165 atoms): 176 to 467 s each on 8 vCPUs (AMD EPYC, Intel Xeon).", "single points in HSE06, DD-PBE0, HISS, with the search for lower states, in our DFT code, 4 runs (165 atoms): 631 to 7,658 s each on 16 vCPUs (AMD EPYC, Intel Xeon).", "HSE06 relaxation and single point, in our DFT code, 4 runs (165 atoms): 347 to 1,535 s each on 16 vCPUs (AMD EPYC).", "r²SCAN force constants by finite differences, in our DFT code, 3 runs (165 atoms): 174 to 213 s each on 8 vCPUs (AMD EPYC).", "the molecule O₂ in each method, in our DFT code (2 atoms): 256 s on 8 vCPUs (AMD EPYC).", "the molecule H₂ in each method, in our DFT code (2 atoms): 149 s on 8 vCPUs (AMD EPYC).", "single point with r²SCAN, then GW, in our DFT code (165 atoms): 41 s on one H100.", "single point with r²SCAN, then the RPA, in our DFT code, 2 runs (165 atoms): 85 s each on one H100.", "single points in r²SCAN, HSE06, DD-PBE0, HISS, with the search for lower states, in our DFT code (165 atoms): 2,323 s on 32 vCPUs (AMD EPYC).", "single points in HSE06, with the search for lower states, in our DFT code (165 atoms): 35 s on one H100."]}